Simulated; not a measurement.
{"formula": "YAg4Si2", "space_group": "Cmmm", "property": "plasma frequency and Fermi velocity", "method": {"name": "r²SCAN", "program": "The DFT code and BoltzTraP2 26.3.1", "known_error": "In our tests on 28 metals, its plasma frequencies missed the measured ones by 13% in the median and were mostly too high, most of all in the magnets Fe and FeSn, at 1.7 and 2.6 times the measured."}, "notes": ["BoltzTraP2 interpolated the bands from 1938 irreducible k-points. The sums over the Fermi surface are at 300 K, without spin–orbit coupling. The plasma frequency is Drude's, unscreened. All electrons are taken to have one mean free path λ, which isn't calculated. Correlations that make electrons heavier are left out."], "values": {"plasma_frequency_eV": 4.99, "rms_fermi_velocity_1e5_m_per_s": 7.63, "resistivity_times_mean_free_path_1e-16_ohm_m2": 15.9, "lowest_plasma_frequency_eV": 4.5, "highest_plasma_frequency_eV": 5.39, "resistivity_times_mean_free_path_along_best_axis_1e-16_ohm_m2": 14.1, "resistivity_times_mean_free_path_along_worst_axis_1e-16_ohm_m2": 19.1}, "structure": {"cell": {"a": 4.123, "b": 14.852, "c": 4.132}, "sites": [["Y", "2a", 0, 0, 0], ["Ag", "4i", 0, 0.3212, 0], ["Ag", "4j", 0, 0.1789, 0.5], ["Si", "4j", 0, 0.423, 0.5]], "relaxed_in": "r²SCAN", "starting_structure": "a calculated one, made by putting other elements into a structure from the Materials Project or the Crystallography Open Database and relaxing it with the learned potential PET-OMat"}, "ground_state": {"method": "r²SCAN", "program": "dft", "energy_above_hull_meV_per_atom": 25, "magnetic_order": "none"}, "notes_on_the_results": {"notes": ["The plasma frequency is 5.39 eV along a, 5.03 along b and 4.50 along c, with a root mean square of 4.99. On their own k-mesh, these sums have 0.30 states per eV and atom at the Fermi level.", "The resistivity times λ is 14.1 × 10⁻¹⁶ Ω m² along a, 15.3 along b and 19.1 along c, with a harmonic mean of 15.9."]}, "run_times": {"this_property": ["r²SCAN single point with band energies (7 atoms, 336 k-points, bands at 116 k-points): 17 s on 4 vCPUs (AMD EPYC).", "r²SCAN single point with band energies, 7 runs (7 atoms, 336 k-points): from 7 s (bands at 302 k-points) to 14 s (bands at 969 k-points) on 16 vCPUs (AMD EPYC), summing to 70 s.", "BoltzTraP2, band interpolation and Boltzmann transport, 4 runs (7 atoms, 4 bands): from 10 s (116 irreducible k-points) to 26 s (1,938 irreducible k-points) on 4 vCPUs (AMD EPYC), summing to 58 s.", "Together these used 24 vCPU-minutes."]}}